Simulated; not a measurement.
{"formula": "Pt2B", "space_group": "P2_1/c", "property": "optical response and colour of a metal", "method": {"name": "r²SCAN", "program": "dft", "known_error": "In our tests on 21 metals, its reflectance near 633 nm missed the measured one by 4 percentage points in the median, but by 19 to 28 in copper, TiN and AuAl₂, and in an earlier test by 38 in VN."}, "notes": ["The spectrum is that of independent particles, without local fields or spin–orbit coupling. The free electrons' damping isn't calculated, but taken as 0.1 eV. The transitions between bands are smeared by 0.1 eV, and their lifetimes, which would smooth peaks and dips, are left out.", "A reflectance is a flat surface's at normal incidence, and the colour is that of its mirror reflection in daylight. They and ε are means over polarisations. The film is free-standing and has that mean ε, and the sunlight is AM1.5G. The sphere is far smaller than the wavelength, and a value for a range is a mean over photon energy.", "The lowest plasmon is taken as the first energy at which ε₁ rises through zero with an ε₂ under 2, or under 5 if that zero is sharp."], "caution": "The crystal's structure or ground state is in some doubt; see the notes after the results.", "structure": {"cell": {"a": 5.455, "b": 5.321, "c": 5.477, "beta": 102.06}, "sites": [["Pt", "4e", 0.024, 0.2482, 0.4196], ["Pt", "4e", 0.4617, 0.7492, 0.5002], ["B", "4e", 0.2774, 0.0394, 0.7079]], "relaxed_in": "r²SCAN", "starting_structure": "a calculated one from the Alexandria database"}, "values": {"unscreened_plasma_energy_of_free_electrons_eV": 5.85, "least_unscreened_plasma_energy_over_polarisations_eV": 5.52, "polarisation_of_plasmon_and_onset": "none, as they are those of the mean ε", "lowest_plasmon_eV": null, "interband_onset_eV": null, "reflectance_percent": {"450 nm": 47, "550 nm": 56, "633 nm": 60, "650 nm": 60}, "permittivity_at_633_nm": {"ε1": -5.9, "ε2": 19}, "interband_ε2": {"0.5 eV": 53, "0.75 eV": 37, "1 eV": 31, "1.25 eV": 30, "1.5 eV": 23, "2 eV": 18, "3 eV": 11, "5 eV": 9.2}, "plasmonic_quality_−ε1/ε2_at_633_nm": 0.31, "colour_CIELAB": {"L*": 79, "a*": 1, "b*": 9, "C*": 9}, "sunlight_absorbed_by_an_opaque_piece_percent": 38, "daylight_through_a_10_nm_film_percent": 28, "width_of_hyperbolic_range_eV": 0.0, "absorption_of_a_small_sphere_in_water_um2_per_um3": {"400 to 700 nm": 19, "700 to 1350 nm": 5.0}, "mean_interband_ε2_from_800_to_2500_nm": 33}, "ground_state": {"method": "r²SCAN", "program": "dft", "energy_above_hull_meV_per_atom": 30, "magnetic_order": "none"}, "notes_on_the_results": {"notes": ["The free electrons' plasma energy is 5.85 eV (6.1 along b, 5.9 at 34° from c and 5.5 at 22° from a). The mean ε₁ first rises through zero at 2.93 eV, but with an ε₂ of 11 that is too damped to count as a plasmon. The mean ε has no plasmon up to 24 eV.", "The mean ε₂ of the transitions between bands is already over 1 at 0.3 eV, the lowest energy that is looked at, so no onset is given.", "At 633 nm, depending on the polarisation, the reflectance runs from 58 to 63%, a contrast of 5 points.", "The absorption of a small sphere of it in water has no strong, clear peak between 0.5 and 5 eV, but rises to 45 μm² per μm³ by 5 eV. The sphere's plasmon needs ε₁ near −3.5 and a small ε₂.", "From 6.48 eV to 7.09 eV, ε₁ is negative for one polarisation and positive for another, and that is the widest of several such stretches. But to count as hyperbolic it has to be larger in size than ε₂ in both, and no such range is 0.05 eV wide. Within that stretch it comes nearest at 6.72 eV, where ε is −0.82 + 7.8i at 37° from a and 0.41 + 7.0i at 25° from c.", "The remaining notes are on the crystal's structure and ground state.", "The crystal lies 30 meV per atom above another structure of this formula, one built by analogy with a form of Pd₂B, in space group Pnnm."]}, "run_times": {"this_property": ["r²SCAN single point with independent-particle optics (12 atoms, 384 k-points, 96-point k-mesh for the optics, 170 bands, k·p interpolation between the k-points): 41 s on 16 vCPUs (AMD EPYC)."]}}